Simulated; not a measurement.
{"formula": "Ba4Mo3O10", "space_group": "C2/m", "property": "magnetic moments under pressure", "method": {"name": "r²SCAN+U (U = 2.7 eV on Mo), from cells of slightly less and more volume with the shape and atoms relaxed, at 0 K", "program": "dft", "known_error": "In our tests of r²SCAN on three strongly magnetic metals, the net moment's fall with pressure was within 12% of the measured one in two of them, but three times too small in YFe₂, and in 29 crystals whose d ln m/d ln V was 1 or more, another meta-GGA found no magnetic order in half, and typically differed by a factor of two in the rest."}, "notes": ["The remaining notes are on the crystal's structure and ground state.", "The crystal's structure is within 0.1 Å of space group Immm.", "r²SCAN+U can choose the wrong magnetic order, or give one to a crystal that really has none.", "With a U, an order of the d orbitals can distort a crystal far more than it really does."], "caution": "The crystal's structure or ground state is in some doubt; see the notes after the results.", "structure": {"cell": {"a": 5.727, "b": 29.901, "c": 4.004, "beta": 133.89}, "sites": [["Ba", "4g", 0, 0.2967, 0], ["Ba", "4g", 0, 0.431, 0], ["Mo", "2a", 0, 0, 0], ["Mo", "4g", 0, 0.1384, 0], ["O", "2c", 0, 0, 0.5], ["O", "2d", 0, 0.5, 0.5], ["O", "4g", 0, 0.0669, 0], ["O", "4g", 0, 0.2073, 0], ["O", "4h", 0, 0.1373, 0.5], ["O", "4h", 0, 0.3623, 0.5]], "relaxed_in": "r²SCAN+U (U = 2.7 eV on Mo)", "starting_structure": "a calculated one from the Alexandria database"}, "values": {"hydrostatic_bulk_modulus_GPa": 144}, "ground_state": {"method": "r²SCAN+U", "program": "dft", "energy_above_hull_meV_per_atom": 23, "magnetic_order": "antiferromagnetic"}, "notes_on_the_results": {"notes": ["With 2% less and more volume (steps of 0.02 in ln V), and the shape and atoms relaxed, in the same magnetic order, the pressure changes by +3.04 and −2.71 GPa, which is a bulk modulus of 144 GPa. Each 1% of volume changes a by 0.32%, b by 0.39% and c by 0.24%, and the angles too.", "The integral of the spin density's size, which is 0.35 μB per atom, changes by −1.31% when squeezed and by +1.24% when stretched, so d ln m/d ln V is 0.64.", "The remaining notes are on the crystal's structure and ground state.", "The crystal's relaxation began in space group I4/mmm with 17 atoms in the primitive cell, and didn't keep that symmetry.", "Another structure of this formula, one from Alexandria in space group Cmmm, lies 11 meV per atom below the crystal.", "The crystal comes out as a metal with its U, which suits insulators: a U favours moments, and an order of charges or orbitals that would open a gap can be missed."]}, "run_times": {"this_property": ["r²SCAN+U relaxation in a fixed cell, 9 runs (34 atoms, 198 k-points, spin-polarised): from 2.6 min (4 steps) to 5.2 min (5 steps) on 16 vCPUs (AMD EPYC), summing to 36 min."]}}